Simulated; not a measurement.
{"formula": "CuAsS", "space_group": "Pnma", "property": "core-level shift in X-ray photoemission", "of": {"line": "As 3d", "reference": "arsenic, in space group 166"}, "method": {"name": "r²SCAN without spin–orbit coupling, with a core electron lifted to the Fermi level on one atom in a supercell of 48 atoms, and the valence electrons relaxed (ΔSCF). Our own script subtracts the reference crystal's result", "program": "VASP 6.6.1", "known_error": "In our tests on 43 lines of metals it missed the measured shifts by 0.3 eV on average, and Pd's and Pt's in intermetallics were about 0.6 too high."}, "notes": ["A positive shift is a higher binding energy than the reference's. The initial-state part is from the level's depth in the ground state, and the screening part is positive where the hole is screened less well than in the reference. Satellites, vibrations and surfaces are left out.", "The level's depth is from the crystal's own cell, and the screening part from two runs of the supercell with the same settings, with the hole and without. There the hole's atom is a species of its own, and the others may have softer PAW files.", "The reference was calculated at its measured structure.", "The remaining notes are on the crystal's structure and ground state.", "r²SCAN puts Cu's and Ag's filled d levels too high, so such a compound's gap is typically 0.6 to 1.1 eV too narrow, and can close."], "caution": "Some of these results are doubtful; see the notes after them.", "structure": {"cell": {"a": 11.34, "b": 3.77, "c": 5.41}, "sites": [["Cu", "4c", 0.1741, 0.25, 0.0672], ["As", "4c", 0.0134, 0.25, 0.3487], ["S", "4c", 0.3318, 0.25, 0.3273]], "relaxed_in": "r²SCAN", "starting_structure": "a measured one from the Crystallography Open Database"}, "values": {"binding_energy_from_the_fermi_level_eV": 42.08, "binding_energy_shift_eV": 0.38, "initial_state_part_eV": 0.48, "screening_part_eV": -0.1, "counted_from": "the Fermi level", "reference_counted_from": "the Fermi level"}, "ground_state": {"method": "r²SCAN", "program": "our DFT code", "energy_above_hull_meV_per_atom": 0, "magnetic_order": "none"}, "notes_on_the_results": {"notes": ["In the supercell of the reference, arsenic, the hole raises the Fermi level by 0.2 eV, so these energies may all be too low by up to that much."]}, "run_times": {"this_property": ["VASP, r²SCAN ground state with its core levels, 2 runs: 33 s (2 atoms, 5,488 k-points) and 87 s (12 atoms, 378 k-points) on 16 vCPUs (AMD EPYC).", "VASP, r²SCAN ΔSCF core-level binding energy from a ground state and a core-hole run, 2 runs: 2.6 min (32 atoms, 28 k-points) and 11 min (48 atoms, 36 k-points) on 16 vCPUs (AMD EPYC).", "Together these used 4.3 vCPU-hours.", "Its runs, timed or not, include those on its reference."]}}